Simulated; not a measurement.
{"formula": "CuMnO2F2", "space_group": "Cmmm", "property": "band gap", "method": {"name": "HSE06, without phonons or spin–orbit coupling", "program": "dft", "known_error": "In our tests HSE06 left no gap in two magnets that are measured to have one of about 1 eV or more."}, "notes": ["The calculation keeps the crystal's symmetry, so it could miss a gap that needs orbitals or charges to order, or atoms to pair.", "The remaining notes are on the crystal's structure and ground state.", "r²SCAN binds monovalent Cu in oxides too weakly against divalent Cu and the metal, by about 0.1 eV for each Cu atom in our test against measurement. So it makes Cu₂O unstable against CuO and Cu, though the real one is stable.", "r²SCAN+U+rVV10 can choose the wrong magnetic order, or give one to a crystal that really has none."], "caution": "The crystal's structure or ground state is in some doubt; see the notes after the results.", "values": {"band_gap_eV": 0.0, "sizes_of_the_largest_moments_within_atomic_spheres_μB": {"Mn": 3.2, "Cu": 0.32}}, "structure": {"cell": {"a": 6.028, "b": 7.577, "c": 2.925}, "sites": [["Cu", "2a", 0, 0, 0], ["Mn", "2c", 0.5, 0, 0.5], ["O", "4h", 0.1918, 0, 0.5], ["F", "4i", 0, 0.3305, 0]], "relaxed_in": "r²SCAN+U+rVV10 (U = 1.7 eV on Mn)", "starting_structure": "a calculated one, made by putting other elements into a structure from the Materials Project or the Crystallography Open Database and relaxing it with the learned potential PET-OMat"}, "ground_state": {"method": "r²SCAN+U+rVV10", "program": "dft", "energy_above_hull_meV_per_atom": 111, "band_gap_eV": 0.0, "magnetic_order": "antiferromagnetic", "kind_of_order_is_decided_in_this_method": false}, "notes_on_the_results": {"notes": ["The remaining notes are on the crystal's structure and ground state.", "The magnetic order is undecided, since the lowest states are too close to rank with confidence.", "The crystal comes out as a metal with its U, which suits insulators: a U favours moments, and an order of charges or orbitals that would open a gap can be missed."]}, "run_times": {"this_property": ["HSE06 single point with band energies, 2 runs (12 atoms, 162 k-points, bands at 14 k-points, spin-polarised): 9.1 to 12 min each on 16 vCPUs (AMD EPYC).", "PBEsol+U single point, 2 runs (12 atoms, 20 k-points, spin-polarised): 6 to 7 s each on 4 vCPUs (AMD EPYC).", "PBEsol+U search for the lowest filling of the orbitals (12 atoms, 20 k-points, spin-polarised, light settings): 8 s on 4 vCPUs (AMD EPYC).", "Together these used 5.6 vCPU-hours."]}}